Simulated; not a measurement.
{"formula": "Ba2HfZrN4", "space_group": "P4mm", "property": "Pockels effect", "method": {"name": "r²SCAN perturbation theory for χ⁽²⁾, the Raman tensors, the Born charges and the vibrations at Γ, in a clamped cell at 0 K and at low optical frequency", "program": "The DFT code, with our own scripts for combining those by Veithen, Gonze and Ghosez's formula", "known_error": "In our tests on ten bulk crystals with gaps over 1.5 eV in r²SCAN, a main entry was typically 16% from the measured one and 0.6 to 1.3 times it, but three or four times off against films of AlN and GaN, and other entries were rougher."}, "notes": ["r is in Voigt's notation, with x, y and z along a, b and c. Symmetry gives the entries that aren't listed, and all change sign in the inverted crystal.", "Each largest value is over all polarisations of the light and directions of the field. The field's sense, which isn't given, is the one that makes r positive, and its parts' signs follow that.", "A field E changes the refractive index n by −n³rE/2.", "The values leave out spin–orbit coupling.", "The remaining notes are on the crystal's structure and ground state.", "The gap in r²SCAN is typically 20 to 30% too narrow, by our tests."], "structure": {"cell": {"a": 4.15, "c": 8.404}, "sites": [["Ba", "1a", 0, 0, 0], ["Ba", "1b", 0.5, 0.5, 0.3034], ["Hf", "1a", 0, 0, 0.5603], ["Zr", "1b", 0.5, 0.5, 0.7336], ["N", "1a", 0, 0, 0.3248], ["N", "1b", 0.5, 0.5, 0.9701], ["N", "2c", 0.5, 0, 0.6427]], "relaxed_in": "r²SCAN", "starting_structure": "a calculated one from the Open Quantum Materials Database"}, "values": {"largest_r_pm_per_V": 1.69, "largest_n3r_pm_per_V": 29.1, "largest_n3r_over_the_permittivity_along_the_field_pm_per_V": 0.94, "of_the_largest_r": {"light_polarised": "at θ = 43° from z, at any φ", "field": "at θ = 83° from z and at the light's φ plus 180°", "electrons_part_pm_per_V": 0.43, "ions_part_pm_per_V": 1.26, "clamped_permittivity_along_the_field": 32.2, "vibrations_that_give_most": [{"frequency_cm-1": 73, "part_pm_per_V": 1.29, "kinetic_energy": "58% on Ba and 26% on Hf"}, {"frequency_cm-1": 81, "part_pm_per_V": -0.48, "kinetic_energy": "95% on Ba"}, {"frequency_cm-1": 398, "part_pm_per_V": 0.43, "kinetic_energy": "86% on N and 10% on Zr"}]}, "of_the_largest_n3r_over_the_permittivity": {"light_polarised": "at θ = 35° from z, at any φ", "field": "at θ = 53° from z and at the light's φ plus 180°", "refractive_index": 2.587, "r_pm_per_V": 1.53, "electrons_part_pm_per_V": 0.54, "ions_part_pm_per_V": 0.99, "clamped_permittivity_along_the_field": 28.3, "vibrations_that_give_most": [{"frequency_cm-1": 73, "part_pm_per_V": 0.98, "kinetic_energy": "58% on Ba and 26% on Hf"}, {"frequency_cm-1": 81, "part_pm_per_V": -0.37, "kinetic_energy": "95% on Ba"}]}, "r_pm_per_V": {"r51": 1.68, "r33": -0.98, "r13": 0.67}, "electrons_parts_pm_per_V": {"r51": 0.41, "r33": -0.78, "r13": 0.42}, "ions_parts_pm_per_V": {"r51": 1.27, "r33": -0.2, "r13": 0.24}, "refractive_indices_for_light_polarised": {"across c": 2.562, "along c": 2.599}}, "ground_state": {"method": "r²SCAN", "program": "dft", "energy_above_hull_meV_per_atom": 0, "magnetic_order": "none"}, "notes_on_the_results": {"notes": ["The electrons' response keeps r²SCAN's own gap, which is about 1.6 eV on its k-mesh, though a mesh can miss the band edges. The cell is clamped, as above its acoustic resonances, so the part that a piezoelectric strain adds is left out.", "The product n³r is largest for about the same light and field as r."]}, "run_times": {"this_property": ["r²SCAN DFPT Raman tensors and χ⁽²⁾ with their ground state (8 atoms, 108 k-points, 500-point k-mesh for the density and further k-points of its own for the field's response): 4.1 min on 16 vCPUs (Intel Xeon).", "r²SCAN DFPT Γ-point phonons, permittivity and Born charges with their ground state (8 atoms, 100 k-points, further k-points of its own for the field's response): 31 s on 16 vCPUs (AMD EPYC).", "Together these used 74 vCPU-minutes."]}}